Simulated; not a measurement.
{"formula": "BaMn2O4(O2)2", "space_group": "Fddd", "property": "Bader charges", "method": {"name": "r²SCAN, with Bader's analysis of the density", "program": "our DFT code", "known_error": "In our tests on over 100 crystals, our DFT code's and VASP's mean charges of an element differed by 0.01 e in the median, and by about 0.3 e at most, in perchlorates, where our DFT code's match a calculation with all the electrons."}, "notes": ["Sites are numbered by element in the order of the structure's list, and are given only where an element's atoms differ by 0.05 e or more.", "A Bader charge is not an oxidation state: in a salt it's usually smaller, and in an alloy it also counts how the atoms share the space.", "Our own script averages the atoms' charges, and gives any maximum of the density on a bond between two like atoms of a non-metal or metalloid to those atoms.", "The remaining notes are on the crystal's structure and ground state.", "r²SCAN can choose the wrong magnetic order, or give one to a crystal that really has none."], "caution": "The crystal's structure or ground state is in some doubt; see the notes after the results.", "values": {"mean_charges_e": {"Ba": 1.72, "Mn": 1.94, "O": -0.7}, "charges_of_unlike_sites_e": {"O1": -0.34, "O2": -1.06}, "mean_basin_volumes_Å3": {"Ba": 25.2, "Mn": 6.7, "O": 13.6}}, "structure": {"origin_choice": 2, "cell": {"a": 5.327, "b": 14.167, "c": 15.655}, "sites": [["Ba", "8a", 0.125, 0.125, 0.125], ["Mn", "16f", 0.125, 0.379, 0.125], ["O", "32h", 0.0021, 0.1215, 0.4916], ["O", "32h", 0.1189, 0.0387, 0.8998]], "relaxed_in": "r²SCAN", "starting_structure": "a calculated one from the Open Quantum Materials Database"}, "ground_state": {"method": "r²SCAN", "program": "our DFT code", "energy_above_hull_meV_per_atom": 161, "magnetic_order": "antiferromagnetic"}, "notes_on_the_results": {"notes": ["The remaining notes are on the crystal's structure and ground state.", "Another structure of this formula, one from the Materials Project in space group Fddd too but with its atoms arranged differently, lies 34 meV per atom below the crystal.", "In its magnetic order, a distortion strains the crystal by up to 0.2% and shifts atoms by up to 0.07 Å, which is averaged out in the structure that is given.", "Without a U, the gap in r²SCAN of a compound with moments on an open d shell can be several times too narrow."]}, "run_times": {"this_property": ["Our DFT code, r²SCAN single point with Bader charges (44 atoms, 72 k-points, spin-polarised): 57 s on 16 vCPUs (AMD EPYC)."]}}